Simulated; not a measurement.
{"formula": "K2Cd(N3)4", "space_group": "C2/m", "property": "Seebeck coefficient against doping and temperature", "of": {"carriers": "electrons"}, "method": {"name": "Boltzmann equation at a constant relaxation time, on r²SCAN's bands with spin–orbit coupling", "program": "The DFT code and BoltzTraP2 26.3.1", "known_error": "In our only tests with gaps over 1 eV in r²SCAN, on three oxides and TiCoSb, whose gaps reach 2.2 eV, it fell short of all 14 measured coefficients, typically by a third. Our checks add no k-points between the lines that a note describes, so a value can occasionally be off by several times what they show, above all where many bands cross near an edge, as in a supercell."}, "notes": ["Each mass is that of one parabolic band with as many electrons and the same conductivity or Seebeck coefficient.", "The values without an axis are for grains of all orientations side by side. In so low a symmetry the axes are the conductivity's principal ones, which are found anew at each doping and temperature.", "While one sign of carrier conducts, the coefficient depends on how the relaxation time changes with energy, and not on its length. The second set of values has scattering in proportion to the density of states, which in doped crystals missed measurements by more, nearly always falling short, and sometimes had the wrong sign.", "The highest power factor is sought among the dopings of 10¹⁷ to 10²¹ per cm³ that give the coefficient the carriers' own sign, and leave the Fermi level within 0.5 eV of the gap.", "Doping only moves the Fermi level in the static crystal's bands, which is crude at 10²¹ per cm³. Phonon drag and polarons are left out, and whether the crystal can be so doped or so heated isn't calculated.", "The remaining notes are on the crystal's structure and ground state.", "r²SCAN makes azides too stable beside N₂. So an azide can seem stable though the real one would release energy by giving off N₂.", "The gap in r²SCAN is typically 20 to 30% too narrow, by our tests."], "values": {"net_doping_per_cm3": [1e+18, 1e+19, 1e+20, 1e+21], "seebeck_coefficient_microvolt_per_K": {"300 K": [-708, -509, -311, -109], "600 K": [-746, -548, -349, -143], "900 K": [-764, -565, -366, -160]}, "seebeck_coefficient_with_scattering_by_density_of_states_microvolt_per_K": {"300 K": [-728, -530, -334, -145], "600 K": [-780, -582, -383, -176], "900 K": [-793, -595, -395, -187]}, "seebeck_coefficient_by_axis_microvolt_per_K": {"best conducting": {"300 K": [-716, -518, -319, -114], "600 K": [-752, -553, -354, -147], "900 K": [-767, -569, -370, -163]}, "second": {"300 K": [-672, -473, -275, -89], "600 K": [-726, -527, -329, -130], "900 K": [-752, -554, -355, -153]}, "third": {"300 K": [-696, -498, -299, -83], "600 K": [-722, -523, -323, -111], "900 K": [-739, -540, -341, -137]}}, "conductivity_over_relaxation_time_1e18_per_ohm_m_s": {"300 K": [0.006, 0.06, 0.6, 5.6], "600 K": [0.0056, 0.056, 0.56, 5.4], "900 K": [0.0053, 0.053, 0.53, 5.1]}, "conductivity_over_relaxation_time_by_axis_1e18_per_ohm_m_s": {"best conducting": {"300 K": [0.014, 0.14, 1.4, 14], "600 K": [0.014, 0.14, 1.4, 13], "900 K": [0.013, 0.13, 1.3, 13]}, "second": {"300 K": [0.0029, 0.029, 0.28, 2.1], "600 K": [0.0021, 0.021, 0.21, 1.9], "900 K": [0.0019, 0.019, 0.19, 1.7]}, "third": {"300 K": [0.0012, 0.012, 0.12, 1.0], "600 K": [0.001, 0.01, 0.099, 0.82], "900 K": [0.00084, 0.0084, 0.083, 0.71]}}, "fermi_level_above_the_conduction_band_bottom_eV": {"300 K": [-0.16, -0.1, -0.04, 0.05], "600 K": [-0.35, -0.23, -0.11, 0.03], "900 K": [-0.56, -0.38, -0.2, 0.01]}, "conductivity_mass_in_electron_masses": {"300 K": [4.7, 4.7, 4.7, 5.0], "600 K": [5.1, 5.1, 5.1, 5.3], "900 K": [5.3, 5.3, 5.4, 5.6]}, "seebeck_mass_in_electron_masses": {"300 K": [5.2, 5.2, 5.1, 4.0], "600 K": [3.5, 3.5, 3.5, 2.9], "900 K": [2.7, 2.7, 2.7, 2.2]}, "highest_power_factor_over_relaxation_time_1e10_W_per_m_K2_s": {"300 K": 8.5, "600 K": 12, "900 K": 13}, "doping_at_that_power_factor_per_cm3": {"300 K": 4e+20, "600 K": 6e+20, "900 K": 7e+20}, "seebeck_coefficient_at_that_power_factor_microvolt_per_K": {"300 K": -181, "600 K": -186, "900 K": -189}, "gap_of_these_bands_eV": 3.31}, "structure": {"cell": {"a": 14.357, "b": 3.804, "c": 8.775, "beta": 93.16}, "sites": [["K", "4i", 0.346, 0, 0.3263], ["Cd", "2a", 0, 0, 0], ["N", "4i", 0.0022, 0, 0.7345], ["N", "4i", 0.0676, 0, 0.3447], ["N", "4i", 0.1347, 0, 0.4255], ["N", "4i", 0.2541, 0, 0.851], ["N", "4i", 0.3256, 0, 0.9178], ["N", "4i", 0.3987, 0, 0.9894]], "relaxed_in": "r²SCAN", "starting_structure": "a calculated one from the Materials Project"}, "ground_state": {"method": "r²SCAN", "program": "dft", "energy_above_hull_meV_per_atom": 208, "magnetic_order": "none"}, "notes_on_the_results": {"notes": ["The bands have a gap of 3.31 eV, against a gap of 3.31 eV without spin–orbit coupling.", "Within 0.3 eV of their bottom, the conduction bands have minima at the zone-boundary point k = (0.5, 0.5, 0) (one valley). Here k is in the reciprocal axes of the conventional cell. Valleys with a barrier of under 15 meV between them count as one. Where two bands cross, the interpolation can make the crossing look like a valley.", "The sums count the calculated bands' states within 1.2 eV of the band edges, with BoltzTraP2's limit on the Fermi function's argument (fd._FD_XMAX) set to 60. For the second set, our script finds the mean squared velocity at each energy in bins of 0.005 meV, on up to eight randomly shifted k-meshes.", "BoltzTraP2 interpolated the bands from 1,553 k-points that symmetry leaves distinct, and misses further points near the edges by about 1 meV. The crystal's lattice planes lie up to 8.8 Å apart, so each k-point near a band edge was put on a line of 16 across the zone, at right angles to those planes. As a check, the sums were repeated with lines of half as many, and with a Fourier series that is smoother from one line to the next, each time with other random shifts. That changes the given tables of Seebeck coefficients and conductivities by 1% or less, with a coefficient's size taken as at least 86 μV/K and at most 500."]}, "run_times": {"this_property": ["r²SCAN+SOC single point with band energies, 2 runs (15 atoms, 40 k-points): 17 s (bands at 58 k-points) and 19 s (bands at 98 k-points) on 16 vCPUs (AMD EPYC).", "r²SCAN+SOC single point with band energies, 6 runs (15 atoms, 40 k-points): from 32 s to 1.7 min (both of those: bands at 240 k-points) on 16 vCPUs (Intel Xeon), summing to 6.5 min.", "BoltzTraP2, band interpolation and Boltzmann transport, 3 runs (15 atoms, 8 bands): from 10 s (781 irreducible k-points) to 18 s (1,553 irreducible k-points) on 4 vCPUs (Intel Xeon), summing to 42 s.", "BoltzTraP2, band interpolation and search for valleys (15 atoms, 8 bands, 120 irreducible k-points): 2 s on 4 vCPUs (Intel Xeon).", "Together these used 1.9 vCPU-hours."]}}